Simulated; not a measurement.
{"formula": "LaCu3Ti4O12", "space_group": "Im-3", "property": "optical response and colour of a metal", "method": {"name": "r²SCAN+U (U = 3 eV on Cu and 1.4 eV on Ti)", "program": "dft", "known_error": "In our tests on 21 metals, its reflectance near 633 nm missed the measured one by 4 percentage points in the median, but by 19 to 28 in copper, TiN and AuAl₂, and in an earlier test by 38 in VN."}, "notes": ["The spectrum is that of independent particles, without local fields or spin–orbit coupling. The free electrons' damping isn't calculated, but taken as 0.1 eV. The transitions between bands are smeared by 0.1 eV, and their lifetimes, which would smooth peaks and dips, are left out.", "A reflectance is a flat surface's at normal incidence, and the colour is that of its mirror reflection in daylight. They and ε are means over polarisations. The film is free-standing and has that mean ε, and the sunlight is AM1.5G. The sphere is far smaller than the wavelength, and a value for a range is a mean over photon energy.", "These are the figures of the magnetic order that is given, and can change much with that order. The plasma energy and colour can be far off if the moments are false. r²SCAN+U misplaces the f levels of La, so the transitions from or to them are unreliable.", "The lowest plasmon is taken as the first energy at which ε₁ rises through zero with an ε₂ under 2, or under 5 if that zero is sharp. The strongest peak of energy loss can lie far higher.", "The remaining notes are on the crystal's structure and ground state.", "r²SCAN+U can choose the wrong magnetic order, or give one to a crystal that really has none."], "caution": "The crystal's structure or ground state is in some doubt; see the notes after the results.", "structure": {"cell": {"a": 7.476}, "sites": [["La", "2a", 0, 0, 0], ["Cu", "6b", 0, 0.5, 0.5], ["Ti", "8c", 0.25, 0.25, 0.25], ["O", "24g", 0, 0.1809, 0.2987]], "relaxed_in": "r²SCAN+U (U = 3 eV on Cu and 1.4 eV on Ti)", "starting_structure": "a calculated one from the Alexandria database"}, "values": {"unscreened_plasma_energy_of_free_electrons_eV": 1.41, "lowest_plasmon_eV": 0.54, "interband_onset_eV": 0.82, "width_of_clear_window_above_plasmon_eV": 0.28, "reflectance_percent": {"450 nm": 25, "550 nm": 21, "633 nm": 20, "650 nm": 20}, "permittivity_at_633_nm": {"ε1": 6.7, "ε2": 0.76}, "interband_ε2": {"0.5 eV": 0.03, "0.75 eV": 0.79, "1 eV": 1.0, "1.25 eV": 0.98, "1.5 eV": 0.52, "2 eV": 0.77, "3 eV": 2.8, "5 eV": 5.5}, "colour_CIELAB": {"L*": 53, "a*": -1, "b*": -6, "C*": 6}, "sunlight_absorbed_by_an_opaque_piece_percent": 81, "daylight_through_a_10_nm_film_percent": 84, "absorption_of_a_small_sphere_in_water_um2_per_um3": {"400 to 700 nm": 2.5, "700 to 1350 nm": 1.5}, "mean_interband_ε2_from_800_to_2500_nm": 0.77}, "ground_state": {"method": "r²SCAN+U", "program": "dft", "energy_above_hull_meV_per_atom": 28, "magnetic_order": "ferromagnetic", "kind_of_order_is_decided_in_this_method": false}, "notes_on_the_results": {"notes": ["With the transitions between bands, the lowest plasmon lies at 0.54 eV, where the mean ε₁ rises through zero and ε₂, with the free electrons' part, is 1.3.", "Up to 8 eV, the mean ε₂ of the transitions between bands has local peaks of 1.1 at 1.0 eV, 0.73 at 2.0 eV, 6.9 at 4.4 eV and 5.4 at 7.2 eV. It first reaches 1 at 0.82 eV. It stays under 1 from the plasmon up to 0.82 eV, which is a clear window of 0.28 eV.", "Between 0.5 and 5 eV, a small sphere of it in water absorbs with its most prominent peak at 2.04 eV, where its cross-section for each volume is 1.6 μm² per μm³ and ε is 6.7 + 0.78i. By 5 eV that cross-section has risen further, to 35. The sphere's plasmon needs ε₁ near −3.5 and a small ε₂.", "The remaining notes are on the crystal's structure and ground state.", "The magnetic order is undecided, since the lowest states are too close to rank with confidence.", "The ground state's Fermi level lies about 0.3 eV above a gap of about 1.3 eV, with 1 electron between them for every 20 atoms.", "The crystal comes out as a metal with its U, which suits insulators: a U favours moments, and an order of charges or orbitals that would open a gap can be missed."]}, "run_times": {"this_property": ["r²SCAN+U single point with independent-particle optics (20 atoms, 8×8×8 k-mesh, 197 bands, k·p interpolation between the k-points, spin-polarised): 1.7 min on 16 vCPUs (Intel Xeon)."]}}